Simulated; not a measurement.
{"what": "The least recoil energy that knocks MoO off a surface, as in sputtering and in the ion step of plasma atomic layer etching", "surface": "a monolayer of MoS₂, then modified (S replaced by O: 1 in the cell, or 0.7 per nm²)", "kick": "It's given to the group MoO, led by its Mo, with ligands that it shared with its neighbours, along the outward normal. All its atoms get the same velocity, whereas a real collision usually hits one. Of a recoil of the Mo alone, only 86% would be the motion of the group as a whole, so its threshold could be quite different.", "series": "Other records change the material, its ending, the modifier, its coverage, the kicked atoms or the angle.", "method": "Born–Oppenheimer molecular dynamics in plane-wave PAW DFT, with r²SCAN in VASP, a cutoff of 400 eV and no dipole correction. It has Γ alone, Gaussian smearing of 0.08 eV, whose free energy it follows, and the PAW files Mo, O and S.", "search": "The kicked atoms are given one common velocity, and the rest start still, at 0 K. Velocity Verlet moves them on VASP's forces, with no thermostat and a time step that keeps each move under about 0.1 Å. As bonds stretch, the electrons are solved again from spin-polarised starts, and a lower state is taken. A trial near the threshold then goes back to about where that state became the lower. The energy that it still gains is added to the outward motion of the kicked atoms and their ligands. A trial ends once the leading atom has turned back, or has come clear, with whatever it carries, by 2.5 Å more than the covalent radii's sum and at least 4 Å, or by 0.8 Å less once it's over the whole slab and pulled by under 0.2 eV/Å. One that does neither in 1.6 ps or 700 steps, or that nears the slab's next image, counts as not leaving. One that is clear counts as leaving if it has energy to spare. That is its kinetic energy along the normal, less the binding that remains and the numerical drift of the total energy, of which a hot molecule, or one with atoms that weren't kicked, is charged only its rise's share. The binding comes from the slab and the fragment calculated apart, each neutral and as it stands. Kicks are tried until one that takes it off and one that doesn't lie within 6%. That assumes that a stronger kick never does less, which can fail where the atom runs into others or can take them with it. Where that seemed likely, a weaker kick was tried too.", "limits": "This is one site and one direction, and counts only the first flight. What leaves is taken to be neutral, and the electrons stay in their lowest state that was found. Their total spin is free to change, which a real flight may be too quick for, and would then cost more. There are no vibrations, which would spread the threshold, and no spin–orbit coupling, which would lower it for a heavy open-shell atom. It isn't the ion energy at which sputtering begins, since an ion passes on only part of its energy, and that has to be turned outwards.", "check_against_measurements": "Three thresholds in r²SCAN were checked against electron-beam damage. A threshold's largest part is the energy to free an atom, which was checked by 24 elements' cohesive energies, without zero-point or spin–orbit terms. In r²SCAN those are a mean of 0.36 eV (6%) off, and the differences between elements 0.51 eV (25%), of which 94% have the right sign. The three thresholds meet the marks that were set beforehand, and those differences miss theirs, of 20%. Neither check has a surface of this sort, so it's unchecked.", "slab": "Mo₁₆OS₃₁, over 140 Å². The sheet has the bulk crystal's lattice, and hangs free. The modified layer is the lowest, in r²SCAN+rVV10 in our DFT code, of those that learned potentials proposed after 9,040 trial structures. A plasma leaves a layer that is less ordered, and often thicker. Its lattice is r²SCAN+rVV10's, from our DFT code. Its free atoms were relaxed in r²SCAN in VASP, to a largest force of 0.04 eV/Å.", "threshold_in_r²SCAN": {"eV": 18.7, "between_eV": [18.45, 19.47], "found": "where the spare energy vanishes, by interpolation", "the_Mo_leaves_just_above_it_as": "MoO", "ratio_to_the_frozen_removal_energy": 1.23}, "the_kicked_atoms": {"about": "In r²SCAN, before the kick. Bonds are judged by distance, up to 1.25 times the covalent radii's sum, but none is counted between a compound's cations, and only one for an H on a non-metal. Bader's charges scatter by about 0.1 e between like atoms.", "kicked_mass_Da": 111.9, "depth_of_the_Mo_under_the_highest_atom_Å": 1.63, "bonds_to_the_rest_Å": {"Mo–S": [2.4, 2.4, 2.41, 2.41, 2.41], "O–Mo": [2.07, 2.07]}, "bonds_within_the_group_Å": {"Mo–O": [2.07]}, "in_the_way": "Going straight, a kicked Mo would pass 1.80 Å from S 34. They're 2.41 Å apart at rest, and their covalent radii sum to 2.59. So it probably has to squeeze past, and the threshold may not be a measure of its bonds alone.", "Bader_charges_e": {"the_kicked_Mo": 1.25, "the_whole_group": 0.31, "mean_of_the_atoms_that_hold_it": {"Mo": 1.25, "S": -0.56}}, "the_slab's_gap_on_these_k_points_eV": 2.17}, "frozen_removal_energy": {"about": "The energy to take the kicked atoms far away with every atom frozen, theirs and the slab's, as single points on the r²SCAN structure. The slab and the free atoms are each neutral, and each the lowest that a few starting spins led to. The other methods start from r²SCAN's electronic states, and only rVV10 has long-range dispersion. Nothing relaxes, so it's more than a desorption energy.", "eV": {"r²SCAN": 15.27, "r²SCAN+rVV10": 15.71, "PBEsol": 16.56, "RPBE": 13.9, "HSE06": 15.18}, "the_methods": "agree that it costs energy", "spread_eV": 2.66, "spread_%_of_r²SCAN's": 17.4, "moments_in_r²SCAN_μB": {"free MoO": 4, "the slab that is left": 2.0}}, "trials_in_r²SCAN": [{"kick_eV": 15.68, "outcome": "the Mo turned back", "after_fs": 249, "steps_calculated": 106, "highest_rise_of_the_group's_centre_Å": 4.2, "gained_by_changes_of_spin_state_eV": 0.13, "drift_of_the_total_energy_%_of_the_kick": 0.2}, {"kick_eV": 17.49, "outcome": "the Mo turned back", "after_fs": 334, "steps_calculated": 125, "highest_rise_of_the_group's_centre_Å": 5.33, "gained_by_changes_of_spin_state_eV": 0.02, "drift_of_the_total_energy_%_of_the_kick": 0.1}, {"kick_eV": 18.45, "outcome": "MoO comes clear, but would fall back", "after_fs": 343, "steps_calculated": 133, "highest_rise_of_the_group's_centre_Å": 6.34, "kinetic_energy_along_the_normal_eV": 0.15, "binding_that_remains_eV": 0.26, "spare_eV": -0.12, "gained_by_changes_of_spin_state_eV": 0.03, "drift_of_the_total_energy_%_of_the_kick": 0.2}, {"kick_eV": 19.47, "outcome": "MoO leaves", "after_fs": 267, "steps_calculated": 111, "highest_rise_of_the_group's_centre_Å": 6.33, "kinetic_energy_along_the_normal_eV": 0.67, "binding_that_remains_eV": 0.28, "spare_eV": 0.34, "gained_by_changes_of_spin_state_eV": 0.01, "drift_of_the_total_energy_%_of_the_kick": 0.4}, {"kick_eV": 20.54, "outcome": "MoO leaves", "after_fs": 312, "steps_calculated": 132, "highest_rise_of_the_group's_centre_Å": 6.73, "kinetic_energy_along_the_normal_eV": 0.28, "binding_that_remains_eV": 0.25, "spare_eV": 0.01, "gained_by_changes_of_spin_state_eV": 0.04, "drift_of_the_total_energy_%_of_the_kick": 0.2}, {"kick_eV": 21.67, "outcome": "MoOS₂ leaves", "after_fs": 273, "steps_calculated": 120, "highest_rise_of_the_group's_centre_Å": 6.3, "kinetic_energy_along_the_normal_eV": 1.24, "binding_that_remains_eV": 0.09, "spare_eV": 1.17, "gained_by_changes_of_spin_state_eV": 0.02, "drift_of_the_total_energy_%_of_the_kick": -0.2}], "the_slowest_flight_that_left": {"about": "In r²SCAN, after the kick of 19.47 eV. The rise, the kinetic energy and the pull are along the normal, for the centre of mass of the kicked atoms with any ligands that hung on them, less any that have broken away. Their moment is that within the PAW spheres, which hold only part of it.", "columns": ["fs", "rise_Å", "kinetic_energy_eV", "the_cell's_potential_energy_eV", "pull_back_eV_per_Å", "moment_μB"], "rows": [[9.29, 0.52, 15.59, 3.66, 13.18, 0.0], [20.53, 1.03, 8.74, 7.53, 10.94, 0.0], [34.41, 1.51, 6.36, 9.1, 0.62, 1.2], [49.85, 2.02, 6.22, 11.24, 0.35, 1.69], [65.53, 2.53, 5.95, 11.37, 0.84, 1.68], [81.44, 3.02, 5.31, 10.99, 1.72, 1.71], [98.91, 3.53, 4.42, 11.45, 1.53, 1.59], [118.22, 4.04, 3.6, 13.43, 2.59, 1.72], [140.23, 4.54, 2.57, 14.64, 1.9, 2.37], [166.65, 5.04, 1.62, 14.92, 1.54, 2.66], [199.31, 5.53, 1.08, 14.63, 0.68, 2.88], [238.52, 6.02, 0.79, 14.95, 0.52, 2.88]], "hardest_pull_eV_per_Å": 14.45, "at_a_rise_of_Å": 0.69, "as_MoO_comes_clear": {"angle_from_the_normal_deg": 42, "kinetic_energy_of_its_sideways_motion_eV": 0.53, "kinetic_energy_of_its_rotation_and_vibration_eV": 0.16, "kinetic_energy_of_the_slab_eV": 3.05, "largest_move_of_an_atom_of_the_slab_Å": 2.32}}, "tests_of_the_method": {"The frozen removal energy in r²SCAN on a shifted 2×2 mesh": {"eV": 15.06, "difference_eV": -0.21, "difference_%": -1.3}}, "structure": {"about": "In Å, with atoms counted from 0.", "cell": [[12.693, 0.0, 0.0], [-6.346, 10.992, 0.0], [0.0, 0.0, 17.1]], "symbols": ["S", "S", "S", "S", "S", "S", "S", "S", "S", "S", "S", "S", "S", "S", "S", "S", "Mo", "Mo", "Mo", "Mo", "Mo", "Mo", "Mo", "Mo", "Mo", "Mo", "Mo", "Mo", "Mo", "Mo", "Mo", "Mo", "S", "S", "S", "S", "S", "S", "S", "S", "S", "S", "S", "S", "S", "S", "S", "O"], "positions": [[1.587, 0.917, 1.861], [-0.01, 3.658, 2.002], [-1.595, 6.409, 2.03], [-3.185, 9.157, 2.002], [4.758, 0.93, 2.002], [3.184, 3.657, 2.002], [1.587, 6.409, 2.017], [-0.004, 9.164, 2.017], [7.933, 0.927, 2.03], [6.348, 3.667, 2.031], [4.769, 6.409, 2.03], [3.178, 9.164, 2.017], [11.108, 0.931, 2.002], [9.519, 3.667, 2.031], [7.933, 6.413, 2.031], [6.359, 9.157, 2.002], [0.063, 1.798, 3.511], [-1.582, 4.569, 3.584], [-3.182, 7.34, 3.584], [-4.76, 10.15, 3.511], [3.111, 1.798, 3.511], [1.587, 4.562, 3.56], [-0.004, 7.328, 3.575], [-1.604, 10.088, 3.561], [6.333, 1.836, 3.584], [4.755, 4.569, 3.584], [3.177, 7.328, 3.575], [1.587, 10.082, 3.575], [9.533, 1.836, 3.584], [7.933, 4.582, 3.591], [6.355, 7.34, 3.584], [4.777, 10.088, 3.561], [0.031, 3.601, 5.114], [-1.586, 6.414, 5.137], [-3.214, 9.22, 5.114], [4.689, 0.923, 5.114], [3.143, 3.601, 5.114], [1.587, 6.397, 5.122], [-0.014, 9.17, 5.123], [7.933, 0.917, 5.137], [6.338, 3.661, 5.145], [4.759, 6.414, 5.137], [3.188, 9.17, 5.123], [11.177, 0.924, 5.114], [9.528, 3.661, 5.145], [7.933, 6.423, 5.145], [6.387, 9.22, 5.114], [1.587, 0.917, 4.603]], "held_atoms": [], "kicked_atoms": [19, 47], "direction_of_the_kick": [0, 0, 1], "moves_of_over_0.2_Å_by_the_end_of_the_trial_at_19.47_eV": {"S 0": [0.0, -0.63, 2.23], "S 1": [0.05, 0.11, 0.32], "S 2": [0.16, -0.02, 0.36], "S 3": [-0.03, 0.06, 0.43], "S 4": [-0.02, 0.07, 0.32], "S 5": [-0.05, 0.11, 0.32], "S 6": [0.0, 0.13, 0.57], "S 7": [0.13, 0.01, 0.43], "S 8": [0.0, 0.1, 0.51], "S 9": [0.06, 0.08, 0.45], "S 10": [-0.16, -0.02, 0.36], "S 11": [-0.13, 0.01, 0.43], "S 12": [0.02, 0.07, 0.32], "S 13": [-0.06, 0.08, 0.45], "S 14": [0.0, 0.16, 0.34], "S 15": [0.03, 0.06, 0.43], "Mo 16": [0.02, 0.12, 0.29], "Mo 17": [-0.01, 0.01, 0.39], "Mo 18": [0.16, 0.07, 0.3], "Mo 19": [0.0, -0.88, 6.24], "Mo 20": [-0.02, 0.12, 0.29], "Mo 21": [0.0, 0.08, 0.46], "Mo 22": [0.02, 0.05, 0.5], "Mo 23": [0.06, -0.01, 0.3], "Mo 24": [0.0, 0.1, 0.46], "Mo 25": [0.01, 0.01, 0.39], "Mo 26": [-0.02, 0.05, 0.51], "Mo 27": [0.0, 0.09, 0.48], "Mo 28": [0.0, 0.1, 0.46], "Mo 29": [0.0, 0.18, 0.41], "Mo 30": [-0.16, 0.07, 0.3], "Mo 31": [-0.06, -0.01, 0.31], "S 32": [-0.01, -0.01, 0.36], "S 33": [0.0, -0.04, 0.42], "S 34": [0.41, 0.0, 0.48], "S 35": [-0.06, -0.03, 0.22], "S 36": [0.01, -0.01, 0.36], "S 37": [0.0, 0.05, 0.56], "S 38": [0.0, 0.12, 0.44], "S 39": [0.0, 0.12, 0.51], "S 40": [0.03, 0.11, 0.46], "S 41": [0.0, -0.04, 0.42], "S 42": [0.0, 0.12, 0.44], "S 43": [0.06, -0.03, 0.22], "S 44": [-0.03, 0.11, 0.46], "S 45": [0.0, 0.3, 0.2], "S 46": [-0.41, 0.0, 0.49], "O 47": [0.0, -3.25, 6.89]}}, "run_times": ["r²SCAN relaxation in VASP (48 atoms): 504 s on 16 vCPUs (Intel Xeon).", "single point in VASP (r²SCAN), 8 runs (44 to 48 atoms): 93 to 991 s each on 16 vCPUs (AMD EPYC, Intel Xeon).", "single points of a free atom or molecule in VASP, in several spin states (r²SCAN), 5 runs (2 to 4 atoms): 202 to 502 s each on 16 vCPUs (AMD EPYC, Intel Xeon).", "a leg of a r²SCAN trajectory in VASP, 25 runs (48 atoms): 2,750 to 5,073 s each on 16 vCPUs (AMD EPYC, Intel Xeon).", "single points in VASP (r²SCAN, r²SCAN+rVV10, PBEsol, RPBE), 2 runs (46 to 48 atoms): 86 to 361 s each on 16 vCPUs (AMD EPYC, Intel Xeon).", "single points of a free atom or molecule in VASP, in several spin states (r²SCAN, r²SCAN+rVV10, PBEsol, RPBE) (2 atoms): 326 s on 16 vCPUs (Intel Xeon).", "r²SCAN single point in VASP, with Bader's charges by critic2 (48 atoms): 88 s on 16 vCPUs (AMD EPYC).", "single points in VASP (r²SCAN, HSE06), 2 runs (46 to 48 atoms): 284 to 504 s each on 16 vCPUs (AMD EPYC).", "single points of a free atom or molecule in VASP, in several spin states (r²SCAN, HSE06) (2 atoms): 386 s on 16 vCPUs (AMD EPYC)."]}